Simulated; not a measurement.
{"formula": "Na2ZnP2O7", "space_group": "P4_2/mnm", "property": "relaxed structure and formation energy", "method": {"name": "r²SCAN", "program": "dft", "known_error": "On oxides and halides in our tests, it missed measured formation enthalpies by 0.07 eV per atom and volumes by 1% on average. Its competing phases and elements may have used any of our builds. Put on one zero, their energies agreed within 0.13 meV per atom in nine of ten, but about one magnetic run in fifty ended in another state."}, "notes": ["A learned potential took the relaxation's first steps, and DFT finished it. No distortion of lower symmetry was looked for, except any that an order of spins or orbitals brings, so the crystal may be unstable against one.", "The hull is built from a list of measured and predicted phases of these elements, in the same method. Most of those were relaxed by a learned potential and then loosely by DFT, which in a few left the potential's cell as it was.", "A label such as Na1 counts that element's sites, in the structure's order.", "The formation energy is relative to bcc Na, hcp Zn, black P (measured enthalpies usually start from red P or else from white P, which lies higher) and O₂ molecules.", "A real form can lie above another if it is made at high pressure or temperature. DFT can also misrank two forms, as r²SCAN puts rutile above anatase, and hcp Co above bcc.", "The gap in r²SCAN is typically 20 to 30% too narrow, by our tests."], "values": {"formation_energy_eV_per_atom": -2.333, "energy_above_hull_meV_per_atom": 9, "cohesive_energy_eV_per_atom": 4.86, "band_gap_eV": 4.86, "gap_is_direct": true, "least_direct_gap_eV": 4.86, "density_g_per_cm3": 3.11, "volume_Å3_per_atom": 12.71, "magnetic_order": "none", "dimensions_of_bonding": 3, "is_polar": false, "nearest_neighbours_Å": {"P–O": 1.5, "Zn–O": 1.93, "Na–O": 2.37}, "neighbours": {"Na1 and Na2": "8 O at 2.37 to 2.73 Å [distorted NaO₈ cube]", "Zn": "4 O at 1.93 Å [ZnO₄ tetrahedron]", "P": "4 O (1 at 1.50, 2 at 1.53 and 1 at 1.62 Å)", "O1": "2 P at 1.62 Å (138° apart) and 2 Na at 2.63 Å", "O2": "1 P at 1.50 Å and 3 Na (1 at 2.37 and 2 at 2.62 Å)", "O3": "1 P at 1.53 Å, 1 Zn at 1.93 Å (P–O–Zn 121°) and 2 Na at 2.62 and 2.73 Å"}, "shortest_distances_of_other_pairs_Å": {"Na–Na": 3.15, "Na–Zn": 3.79}, "lowest_mixture_of_other_formulas": [{"formula": "NaZnPO4", "space_group": "P2_1/c", "share_of_atoms": 0.583, "formation_energy_eV_per_atom": -2.275, "structure_is_from": "the Materials Project"}, {"formula": "NaPO3", "space_group": "P-1", "share_of_atoms": 0.417, "formation_energy_eV_per_atom": -2.407, "structure_is_from": "the Materials Project"}], "energy_above_that_mixture_meV_per_atom": -3}, "measured": ["Measured: volume 12.65 Å³/atom (diffraction)."], "structure": {"cell": {"a": 7.717, "c": 10.242}, "sites": [["Na", "4f", 0.1442, 0.1442, 0], ["Na", "4g", 0.3066, 0.6934, 0], ["Zn", "4d", 0, 0.5, 0.25], ["P", "8j", 0.3612, 0.3612, 0.2096], ["O", "4e", 0, 0, 0.3476], ["O", "8j", 0.3633, 0.3633, 0.3561], ["O", "16k", 0.0808, 0.692, 0.3547]], "relaxed_in": "r²SCAN", "before_relaxation": {"source": "a calculated one from the Materials Project", "space_group": "P4_2/mnm", "cell": {"a": 7.834, "c": 10.42}, "sites": [["Na", "4f", 0.1459, 0.1459, 0], ["Na", "4g", 0.3061, 0.6939, 0], ["Zn", "4d", 0, 0.5, 0.25], ["P", "8j", 0.3619, 0.3619, 0.2113], ["O", "4e", 0, 0, 0.3454], ["O", "8j", 0.3635, 0.3635, 0.3565], ["O", "16k", 0.0805, 0.694, 0.3532]]}}, "notes_on_the_results": {"notes": ["Through its 8 O, Na1 shares a face with 1 Na, edges with 4 Na and 2 P, and corners with 4 Zn and 4 P. Through its 8 O, Na2 shares edges with 5 Na and 4 P, and corners with 4 Zn and 2 P. Through its 4 O, Zn shares corners with 8 Na and 4 P. Through its 4 O, P shares edges with 3 Na, and corners with 3 Na, 2 Zn and 1 P (P–O–P 138°).", "The crystal lies 9 meV per atom above another structure of this formula, one from the Materials Project in space group P2_1/c. That structure has a formation energy of −2.342 eV per atom and 12.6 Å³ per atom, and is listed with 48 atoms in its primitive cell. On its own mesh of k-points, that structure's gap is 4.9 eV in r²SCAN.", "The relaxed crystal is itself among the listed phases, one from the Materials Project, and the Materials Project or the COD lists a sample in its space group.", "No moments survive from a start with parallel spins.", "The band gap is direct, at Γ."]}, "run_times": {"relaxation_and_ground_state": ["The learned potential PET-MAD, first guess at the structure, which DFT may not use (48 atoms): 10 s on 4 vCPUs (Intel Xeon).", "r²SCAN single point, 2 runs (48 atoms): 9 s (64 k-points) and 12 s (3×3×3 k-mesh, spin-polarised) on 16 vCPUs (AMD EPYC).", "r²SCAN relaxation (48 atoms, 3×3×3 k-mesh, 6 steps): 11 s on 16 vCPUs (AMD EPYC).", "r²SCAN single point with band energies, 2 runs (48 atoms, 3×3×3 k-mesh): 10 s (bands at 3 k-points) and 18 s (bands at 29 k-points) on 16 vCPUs (AMD EPYC).", "Together these used 17 vCPU-minutes."]}}